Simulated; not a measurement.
{"formula": "Y2HfZrP4", "space_group": "P2/m", "property": "Bader charges", "method": {"name": "r²SCAN, with Bader's analysis of the density", "program": "our DFT code", "known_error": "In our tests on over 100 crystals, our DFT code's and VASP's mean charges of an element differed by 0.01 e in the median, and by about 0.3 e at most, in perchlorates, where our DFT code's match a calculation with all the electrons."}, "notes": ["A Bader charge is not an oxidation state: in a salt it's usually smaller, and in an alloy it also counts how the atoms share the space.", "Our own script averages the atoms' charges, and gives any maximum of the density on a bond between two like atoms of a non-metal or metalloid to those atoms.", "Electrons between the atoms, as in an electride, count as an atom's unless the density has a maximum there.", "The values leave out spin–orbit coupling."], "structure": {"cell": {"a": 6.652, "b": 3.84, "c": 6.716, "beta": 109.28}, "sites": [["Y", "1a", 0, 0, 0], ["Y", "1e", 0.5, 0.5, 0], ["Hf", "1f", 0, 0.5, 0.5], ["Zr", "1g", 0.5, 0, 0.5], ["P", "2m", 0.2418, 0, 0.732], ["P", "2n", 0.2534, 0.5, 0.2665]], "relaxed_in": "r²SCAN", "starting_structure": "a calculated one from the Alexandria database"}, "values": {"mean_charges_e": {"Y": 1.77, "Hf": 1.89, "Zr": 1.82, "P": -1.81}, "mean_basin_volumes_Å3": {"Y": 14.6, "Hf": 13.6, "Zr": 13.8, "P": 26.3}}, "ground_state": {"method": "r²SCAN", "program": "our DFT code", "energy_above_hull_meV_per_atom": 18, "magnetic_order": "none"}, "run_times": {"this_property": ["Our DFT code, r²SCAN single point with Bader charges (8 atoms, 560 k-points): 12 s on 16 vCPUs (AMD EPYC)."]}}